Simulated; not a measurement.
{"formula": "C12H12N2O7", "space_group": "P2_12_12", "property": "refractive index and optical absorption", "method": {"name": "r²SCAN+rVV10 by independent particles, moved to HSE06's gap, without excitons, local fields, phonons or spin–orbit coupling", "program": "dft", "known_error": "In our tests on three crystals of molecules or rare-gas atoms the refractive index was 6 to 9% too high, partly because their relaxed cells are denser than the measured ones."}, "notes": ["Local fields, which are strong in a molecule or a molecular ion, would lower the index most along its bonds, and can halve the birefringence, though they hardly changed a carbonate's.", "The onsets rest on HSE06's gap, which is too narrow in such crystals, and leave out excitons, which lower a real edge and so take back much of that error, or reverse it. In our two tests, that gap lay 0.3 and 0.4 eV above the measured edge of absorption.", "The remaining notes are on the crystal's structure and ground state.", "In a crystal of molecules, the gap in r²SCAN+rVV10 was typically 35 to 45% narrower than by G₀W₀ in our tests."], "caution": "The crystal's structure or ground state is in some doubt; see the notes after the results.", "values": {"refractive_index_at_long_wavelengths": 1.75, "electronic_permittivity": 3.07, "refractive_index_at_589_nm": 1.8, "refractive_index_at_589_nm_by_polarisation": {"along a": 1.91, "along b": 1.9, "along c": 1.55}, "birefringence_at_long_wavelengths": 0.322, "birefringence_at_589_nm": 0.361, "abbe_number": 22, "onset_of_direct_absorption_at_1_per_μm_eV": 4.35, "onset_above_band_gap_eV": 0.42, "onset_of_direct_absorption_at_10_per_μm_eV": 4.54, "direct_absorption_at_589_nm_per_μm": 0, "efficiency_of_an_ideal_solar_cell_0.5_μm_thick_by_direct_absorption_percent": 0.0}, "structure": {"cell": {"a": 7.37, "b": 23.001, "c": 3.553}, "sites": [["C", "4c", 0.0188, 0.3841, 0.0934], ["C", "4c", 0.0015, 0.676, 0.1971], ["C", "4c", 0.1225, 0.5778, 0.1435], ["C", "4c", 0.1931, 0.1524, 0.6097], ["C", "4c", 0.191, 0.4047, -0.0705], ["C", "4c", 0.1724, 0.6923, 0.3517], ["H", "4c", 0.0613, 0.1624, 0.4928], ["H", "4c", 0.0937, 0.9826, 0.3767], ["H", "4c", 0.1148, 0.5322, 0.0671], ["H", "4c", 0.119, 0.0651, 0.6718], ["H", "4c", 0.1967, 0.7366, 0.4394], ["H", "4c", 0.2576, 0.3253, -0.0013], ["O", "2a", 0, 0, 0.5404], ["O", "4c", 0.1276, 0.2879, 0.1505], ["O", "4c", 0.1826, 0.8648, 0.1052], ["O", "4c", 0.2146, 0.4553, 0.8286], ["N", "4c", 0.219, 0.096, 0.7141]], "relaxed_in": "r²SCAN+rVV10", "starting_structure": "a measured one from the Crystallography Open Database"}, "ground_state": {"method": "r²SCAN+rVV10", "program": "dft", "energy_above_hull_meV_per_atom": 173, "magnetic_order": "none"}, "notes_on_the_results": {"notes": ["Every transition is moved up by 0.83 eV, which makes the least direct gap 4.35 eV, as in HSE06. The band gap in HSE06 is 3.92 eV, and without phonons nothing is absorbed between the two.", "The transition across r²SCAN+rVV10's least direct gap, at Γ, is weak: its Kane energy 2|p|²/m is 0.27 eV, as a mean over polarisations (0.04 along a, 0.56 along b and 0.21 along c). Several states lie at each end, and the Kane energy is summed over those at one end. The first transition at that point whose mean Kane energy is 1 eV or more lies 0.63 eV higher.", "Some polarisation reaches 1 per μm at 4.35 eV, and at 4.44 eV all of them do, a spread of 0.09 eV. By axis, it is first reached at 4.44 eV along a, 4.35 eV along b and 4.35 eV along c.", "Up to 11 eV, the mean ε₂, smoothed by 0.1 eV, has 5 peaks, of which the lowest in energy and the most prominent are 5.2 at 5.8 eV, 4.9 at 6.4 eV, 2.4 at 8.3 eV and 1.4 at 9.1 eV.", "The remaining notes are on the crystal's structure and ground state.", "The crystal's relaxation moved far from the starting structure."]}, "run_times": {"this_property": ["HSE06 single point with band energies (66 atoms, 18 k-points, bands at 6 k-points): 86 s on 32 vCPUs (Intel Xeon).", "r²SCAN+rVV10 single point with independent-particle optics (66 atoms, 28 k-points, 14-point k-mesh for the optics, 264 bands, k·p interpolation between the k-points): 28 s on 16 vCPUs (AMD EPYC).", "r²SCAN+rVV10 single point with independent-particle optics (66 atoms, 28 k-points, 1 k-point for the optics, 97 empty bands): 26 s on 16 vCPUs (AMD EPYC).", "Together these used 60 vCPU-minutes."]}}